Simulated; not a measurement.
{"formula": "Mn2CuAl3", "space_group": "P4/mmm", "property": "magnetic moments under pressure", "method": {"name": "r²SCAN, from cells of slightly less and more volume with the shape and atoms relaxed, at 0 K", "program": "dft", "known_error": "In our tests of r²SCAN on three strongly magnetic metals, the net moment's fall with pressure was within 12% of the measured one in two of them, but three times too small in YFe₂, and in 29 crystals whose d ln m/d ln V was 1 or more, another meta-GGA found no magnetic order in half, and typically differed by a factor of two in the rest."}, "notes": ["r²SCAN can give V, Cr or Mn moments that are too large, or that the real metal lacks, and may then make it far too soft. In one test, on ten metals in which a third or more of the atoms were of those elements and had at least 1 μB, three bulk moduli were 24 to 43% below the measured ones, and the rest within 18%.", "The remaining notes are on the crystal's structure and ground state.", "r²SCAN can give a metal moments that are too large, or that the real one lacks, and can choose the wrong order.", "r²SCAN's large moments on Mn made several metals' volumes over 5% too large in our tests."], "values": {"log_moment_slope_with_log_volume": 1.07, "hydrostatic_bulk_modulus_GPa": 110}, "structure": {"cell": {"a": 2.795, "c": 10.367}, "sites": [["Mn", "2g", 0, 0, 0.3284], ["Cu", "1a", 0, 0, 0], ["Al", "1d", 0.5, 0.5, 0.5], ["Al", "2h", 0.5, 0.5, 0.1598]], "relaxed_in": "r²SCAN", "starting_structure": "a guess, made by putting other elements into another crystal's structure, and relaxing or resizing it with learned potentials"}, "ground_state": {"method": "r²SCAN", "program": "dft", "energy_above_hull_meV_per_atom": 2, "magnetic_order": "antiferromagnetic"}, "notes_on_the_results": {"notes": ["With 2% less and more volume (steps of 0.02 in ln V), and the shape and atoms relaxed, in the same magnetic order, the pressure changes by +2.28 and −2.11 GPa, which is a bulk modulus of 110 GPa. Each 1% of volume changes a by 0.29% and c by 0.42%.", "The integral of the spin density's size, which is 1.15 μB per atom, changes by −2.19% when squeezed and by +2.08% when stretched, so d ln m/d ln V is 1.07."]}, "run_times": {"this_property": ["r²SCAN relaxation in a fixed cell, 5 runs (6 atoms, 1,176 k-points, spin-polarised): from 8 s (1 step) to 17 s (4 steps) on 16 vCPUs (AMD EPYC), summing to 62 s."]}}